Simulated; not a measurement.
{"material": "TaPt₃ on GaN(0001)", "family": "contacts to nitride semiconductors", "design": {"semiconductor": "GaN", "face": "(0001)", "contact": "TaPt3"}, "name": "TaPt₃ on GaN(0001)", "semiconductor": "GaN", "semiconductor_face": "(0001)", "contact": "TaPt3", "contact_structure": "relaxed from COD 1523695", "contact_space_group": "P2_1/m", "spin": "none, so any magnetic order is left out", "terminating_element": null, "segregated_element": null, "method": "Periodic cells of alternating semiconductor and contact, each with two interfaces and its own orientation of the contact, which takes the strain. The learned potential PET-MAD chose each cell's endings and arrangement. Our DFT code then relaxed all but the semiconductor's middle in r²SCAN (PAW, 480 eV). A barrier joins r²SCAN's Fermi level to the bulk's HSE06 band edges through the electrostatic potential in that middle, with spin–orbit coupling in the valence edge. It is the named face's, and the interface energy is the mean of that face's and the opposite one's. The interface energy is against the bulk semiconductor and the strained contact, whose strain energy is the learned potential's, at the chemical potentials given, which are in the middle of any range that is left free, and against the pure element for any added atoms. That with no reservoir has each cell at the potentials that favour it least, of those that the two crystals allow. A relaxation has settled once its forces are under 0.12 eV/Å and the next step promises under 0.03 eV, or once they are under 0.35 eV/Å and two steps have gained under 0.03 eV.", "check_against_measurements": {"summary": "This method failed its comparison with measurements on such contacts. Against published electron barriers of 13 contacts on GaN and AlN, it was 1.16 eV off (root mean square), though studies of n-type and p-type layers differ by more than that among themselves. Within one study, the difference between two contacts was 1.00 eV off, which is worse than the 0.42 eV of predicting none. AlGaN₂, BN, most compounds and interface energies are unchecked. That comparison came before the search was made to favour stoichiometric faces, and a rerun of most of its cases was still worse than predicting none. The calculated gaps of GaN and AlN are 3.15 and 5.61 eV, against a measured 3.43 (Liu et al., MRS Proceedings) and 6.02 (Physical Review B 82, 075208, 2010). So these values are this method's, and aren't known to be a real contact's.", "properties": {}}, "notes": ["on this polar face the barrier is rough, as the potential's slope in the semiconductor's middle is followed in a straight line to the face", "every interface is clean and at 0 K; the search lets the outer 3 to 4 Å of each crystal mix, which for a reactive metal can take up most or all of the contact, as that may be only 11 Å thick", "the search is short and can miss the lowest arrangement, and the barriers have no image lowering or band bending", "the k-mesh is shifted to leave out the zone's centre, so states at a band's very edge aren't sampled; a negative barrier means that the Fermi level lies in the band, and its size is rough", "VASP supplied the band edges' small steps from the k-mesh to the true extrema, and the spin–orbit shift", "in choosing the cells, any more or less N than a stoichiometric face has was priced at whichever end of the semiconductor's range of chemical potentials favours it least", "the search could add or remove outer atoms, so the element that meets the contact needn't be the one that usually ends this face"], "caution": "Some of these results are doubtful; see the notes after them.", "electron_barrier_eV": 0.17, "hole_barrier_eV": 2.99, "hse06_band_gap_eV": 3.15, "interface_energy_J_per_m2": 1.97, "interface_energy_with_no_reservoir_J_per_m2": 2.14, "values_are": "means over the cells", "cells_without_a_result": 0, "barrier_standard_error_eV": 0.16, "barrier_standard_error_is": "from these cells' scatter", "chemical_potentials_against_the_elements_eV": {"Ga": -0.65, "N": -0.65, "Ta": -1.54, "Pt": -0.51}, "cells": [{"contact_face": "(001)", "contact_strains_percent": [-0.7, -2.2], "area_angstrom2": 52.8, "formula": "Ga54N54Pt53Ta18", "electron_barrier_eV": 0.49, "hole_barrier_eV": 2.66, "interface_energy_J_per_m2": 1.88, "rough_electron_barrier_at_the_opposite_face_eV": 1.38, "k_mesh": [6, 4, 1], "largest_force_eV_per_angstrom": 0.078, "relaxation_settled": true, "thickest_mixed_layer_angstrom": 0.0, "contact_atoms": 71, "contact_atoms_over_3.6_angstrom_from_the_semiconductors": 56, "structure_from_the_learned_potential": {"lattice_angstrom": [[0.0, 5.523, 0.0], [-9.565, 0.0, 0.0], [0.793, -0.224, 44.569]], "species": ["Ta", "Ta", "Pt", "Pt", "Pt", "Pt", "Pt", "Pt", "Pt", "Ta", "Pt", "Ta", "Pt", "Pt", "Pt", "N", "N", "N", "N", "N", "N", "Ga", "Ga", "Ga", "Ga", "Ga", "Ga", "N", "N", "N", "N", "N", "N", "Ga", "Ga", "Ga", "Ga", "Ga", "Ga", "N", "N", "N", "N", "N", "N", "Ga", "Ga", "Ga", "Ga", "Ga", "Ga", "N", "N", "N", "N", "N", "N", "Ga", "Ga", "Ga", "Ga", "Ga", "Ga", "N", "N", "N", "N", "N", "N", "Ga", "Ga", "Ga", "Ga", "Ga", "Ga", "N", "N", "N", "N", "N", "N", "Ga", "Ga", "Ga", "Ga", "Ga", "Ga", "N", "N", "N", "N", "N", "N", "Ga", "Ga", "Ga", "Ga", "Ga", "Ga", "N", "N", "N", "N", "N", "N", "Ga", "Ga", "Ga", "Ga", "Ga", "Ga", "N", "N", "N", "N", "N", "Ga", "Ga", "Ga", "Ga", "Ga", "Ga", "N", "Pt", "Ta", "Pt", "Pt", "Pt", "Pt", "Pt", "Ta", "Pt", "Pt", "Pt", "Pt", "Ta", "Pt", "Ta", "Pt", "Pt", "Pt", "Pt", "Pt", "Pt", "Pt", "Ta", "Ta", "Ta", "Ta", "Pt", "Pt", "Pt", "Pt", "Pt", "Pt", "Pt", "Pt", "Ta", "Ta", "Pt", "Pt", "Pt", "Pt", "Pt", "Pt", "Pt", "Pt", "Pt", "Pt", "Ta", "Ta", "Pt", "Pt", "Pt", "Pt", "Pt", "Pt", "Ta", "Ta"], "cartesian_positions_angstrom": [[-0.759, 3.217, -15.14], [-5.637, 3.236, -15.069], [-0.795, 0.494, -15.045], [-5.57, 0.535, -15.055], [-7.97, 1.839, -15.101], [-3.266, 4.581, -15.032], [-3.197, 1.866, -15.031], [-7.965, 4.595, -14.965], [-1.53, 4.519, -12.936], [-3.829, 0.379, -12.744], [-4.302, 3.027, -12.783], [-8.899, 0.416, -12.709], [-1.553, 1.926, -12.735], [-6.384, 5.022, -12.702], [-8.357, 3.007, -12.706], [-3.269, 0.042, -10.775], [-9.452, 0.054, -10.736], [-4.771, 2.767, -10.694], [-1.597, 2.701, -10.662], [-6.362, 5.493, -10.624], [-8.002, 2.777, -10.623], [-1.577, 4.615, -10.176], [-6.38, 1.84, -10.142], [-4.798, 4.574, -10.018], [-3.206, 1.866, -10.016], [-7.932, 4.587, -9.993], [0.006, 1.869, -9.986], [-1.59, 4.61, -8.192], [-6.373, 1.843, -8.138], [-3.191, 1.838, -8.083], [-4.772, 4.597, -8.081], [-7.97, 4.602, -8.059], [-0.002, 1.839, -8.058], [-1.597, 2.778, -7.468], [-3.174, 5.516, -7.468], [-6.369, 0.016, -7.457], [-0.008, 5.516, -7.457], [-4.796, 2.753, -7.452], [-7.954, 2.752, -7.448], [-6.373, 0.003, -5.507], [-7.966, 2.758, -5.501], [-3.18, -0.002, -5.518], [-4.784, 2.759, -5.506], [-0.007, -0.004, -5.51], [-1.596, 2.77, -5.518], [-7.969, 4.603, -4.87], [-0.001, 1.842, -4.872], [-4.779, 4.603, -4.87], [-6.375, 1.84, -4.86], [-1.594, 4.603, -4.86], [-3.186, 1.841, -4.871], [-7.971, 4.602, -2.917], [0.0, 1.841, -2.917], [-4.783, 4.602, -2.917], [-6.377, 1.841, -2.917], [-1.594, 4.602, -2.917], [-3.188, 1.841, -2.917], [-6.377, 0.0, -2.277], [-7.971, 2.761, -2.277], [-3.188, 0.0, -2.277], [-4.783, 2.761, -2.277], [0.0, 0.0, -2.277], [-1.594, 2.761, -2.277], [-6.377, 0.0, -0.32], [-7.971, 2.761, -0.32], [-3.188, 0.0, -0.32], [-4.783, 2.761, -0.32], [0.0, 0.0, -0.32], [-1.594, 2.761, -0.32], [-7.971, 4.602, 0.32], [0.0, 1.841, 0.32], [-4.783, 4.602, 0.32], [-6.377, 1.841, 0.32], [-1.594, 4.602, 0.32], [-3.188, 1.841, 0.32], [-7.971, 4.602, 2.277], [0.0, 1.841, 2.277], [-4.783, 4.602, 2.277], [-6.377, 1.841, 2.277], [-1.594, 4.602, 2.277], [-3.188, 1.841, 2.277], [-6.377, 0.0, 2.917], [-7.971, 2.761, 2.917], [-3.188, 0.0, 2.917], [-4.783, 2.761, 2.917], [0.0, 0.0, 2.917], [-1.594, 2.761, 2.917], [-6.371, -0.001, 4.877], [-7.967, 2.76, 4.88], [-3.195, 0.0, 4.879], [-4.782, 2.758, 4.881], [-0.002, 0.002, 4.911], [-1.6, 2.761, 4.881], [-7.945, 4.596, 5.479], [-0.002, 1.869, 5.485], [-4.782, 4.596, 5.516], [-6.371, 1.836, 5.512], [-1.622, 4.595, 5.484], [-3.193, 1.836, 5.517], [-6.387, 1.834, 7.464], [-3.178, 1.835, 7.471], [-4.783, 4.596, 7.471], [-7.963, 4.599, 7.478], [-1.607, 4.597, 7.488], [-0.004, 1.859, 7.488], [-0.002, 0.002, 7.78], [-4.784, 2.746, 8.096], [-6.36, 0.005, 8.13], [-3.211, 0.008, 8.139], [-7.954, 2.759, 8.13], [-1.614, 2.759, 8.149], [-4.788, 2.696, 10.025], [-7.963, 2.789, 10.047], [-6.363, 5.504, 10.068], [-1.602, 2.786, 10.075], [-3.216, 5.51, 10.08], [-4.788, 4.499, 10.751], [-6.381, 1.824, 10.8], [-3.202, 1.832, 10.823], [-9.549, 2.06, 10.879], [-7.845, 4.549, 10.894], [-1.733, 4.557, 10.902], [-9.566, 0.068, 10.993], [-4.759, 3.138, 13.05], [-9.536, 0.192, 13.052], [-7.088, 1.598, 13.206], [-2.437, 1.625, 13.225], [-9.554, 2.952, 13.247], [-7.152, 4.402, 13.273], [-2.376, 4.447, 13.291], [-4.757, 0.3, 13.49], [-0.772, 4.388, 15.548], [-7.968, 0.288, 15.56], [-0.815, 1.616, 15.558], [-5.573, 1.674, 15.609], [-3.167, 3.01, 15.59], [-5.586, 4.398, 15.611], [-7.982, 3.017, 15.591], [-3.187, 0.242, 15.64], [-3.993, 1.634, 17.915], [-8.782, 1.632, 17.881], [-3.991, 4.399, 17.918], [-8.78, 4.406, 17.878], [-6.43, 3.022, 17.944], [-1.64, 3.02, 17.9], [-6.399, 0.26, 17.926], [-1.596, 0.262, 17.967], [-3.168, 3.02, 20.21], [-7.958, 3.021, 20.215], [-3.14, 0.259, 20.23], [-7.926, 0.257, 20.212], [-5.564, 1.644, 20.244], [-0.778, 1.645, 20.24], [-5.564, 4.394, 20.246], [-0.78, 4.392, 20.24], [-6.389, 3.019, 22.523], [-1.606, 3.018, 22.527], [-6.405, 0.258, 22.522], [-1.622, 0.257, 22.533], [-4.001, 4.399, 22.572], [-8.787, 4.4, 22.568], [-4.003, 1.634, 22.572], [-8.786, 1.633, 22.57], [-7.194, 1.638, 24.848], [-2.414, 1.639, 24.857], [-7.193, 4.399, 24.839], [-2.41, 4.394, 24.856], [-4.81, 0.255, 24.89], [-0.03, 0.258, 24.9], [-4.796, 3.02, 24.894], [-0.015, 3.019, 24.888], [-5.633, 1.609, 27.168], [-0.853, 1.622, 27.182], [-5.641, 4.394, 27.179], [-0.857, 4.397, 27.196], [-8.054, 3.034, 27.176], [-3.29, 3.011, 27.204], [-8.028, 0.252, 27.209], [-3.246, 0.252, 27.216]]}, "structure_relaxed_in_r2scan": {"lattice_angstrom": [[0.0, 5.523, 0.0], [-9.565, 0.0, 0.0], [0.803, -0.202, 44.511]], "species": ["Ta", "Ta", "Pt", "Pt", "Pt", "Pt", "Pt", "Pt", "Pt", "Ta", "Pt", "Ta", "Pt", "Pt", "Pt", "N", "N", "N", "N", "N", "N", "Ga", "Ga", "Ga", "Ga", "Ga", "Ga", "N", "N", "N", "N", "N", "N", "Ga", "Ga", "Ga", "Ga", "Ga", "Ga", "N", "N", "N", "N", "N", "N", "Ga", "Ga", "Ga", "Ga", "Ga", "Ga", "N", "N", "N", "N", "N", "N", "Ga", "Ga", "Ga", "Ga", "Ga", "Ga", "N", "N", "N", "N", "N", "N", "Ga", "Ga", "Ga", "Ga", "Ga", "Ga", "N", "N", "N", "N", "N", "N", "Ga", "Ga", "Ga", "Ga", "Ga", "Ga", "N", "N", "N", "N", "N", "N", "Ga", "Ga", "Ga", "Ga", "Ga", "Ga", "N", "N", "N", "N", "N", "N", "Ga", "Ga", "Ga", "Ga", "Ga", "Ga", "N", "N", "N", "N", "N", "Ga", "Ga", "Ga", "Ga", "Ga", "Ga", "N", "Pt", "Ta", "Pt", "Pt", "Pt", "Pt", "Pt", "Ta", "Pt", "Pt", "Pt", "Pt", "Ta", "Pt", "Ta", "Pt", "Pt", "Pt", "Pt", "Pt", "Pt", "Pt", "Ta", "Ta", "Ta", "Ta", "Pt", "Pt", "Pt", "Pt", "Pt", "Pt", "Pt", "Pt", "Ta", "Ta", "Pt", "Pt", "Pt", "Pt", "Pt", "Pt", "Pt", "Pt", "Pt", "Pt", "Ta", "Ta", "Pt", "Pt", "Pt", "Pt", "Pt", "Pt", "Ta", "Ta"], "cartesian_positions_angstrom": [[-0.736, 3.189, -15.083], [-5.63, 3.22, -15.057], [-0.789, 0.486, -15.042], [-5.572, 0.53, -15.05], [-7.973, 1.81, -15.07], [-3.281, 4.564, -15.001], [-3.208, 1.832, -15.016], [-7.992, 4.569, -14.951], [-1.54, 4.544, -12.924], [-3.818, 0.389, -12.763], [-4.288, 3.003, -12.765], [-8.919, 0.418, -12.723], [-1.537, 1.947, -12.734], [-6.36, 5.008, -12.725], [-8.336, 2.992, -12.685], [-3.265, 0.041, -10.775], [-9.46, 0.053, -10.722], [-4.772, 2.78, -10.69], [-1.591, 2.694, -10.652], [-6.377, 5.504, -10.62], [-8.005, 2.783, -10.607], [-1.576, 4.606, -10.182], [-6.38, 1.848, -10.149], [-4.808, 4.588, -10.034], [-3.206, 1.87, -10.027], [-7.938, 4.594, -9.997], [0.008, 1.868, -9.987], [-1.593, 4.609, -8.179], [-6.375, 1.845, -8.129], [-3.195, 1.837, -8.078], [-4.774, 4.599, -8.077], [-7.973, 4.603, -8.047], [-0.002, 1.838, -8.044], [-1.6, 2.775, -7.476], [-3.177, 5.515, -7.476], [-6.371, 0.016, -7.467], [-0.012, 5.514, -7.461], [-4.796, 2.754, -7.462], [-7.956, 2.753, -7.454], [-6.374, 0.004, -5.503], [-7.967, 2.757, -5.495], [-3.182, -0.002, -5.512], [-4.784, 2.76, -5.502], [-0.008, -0.005, -5.501], [-1.598, 2.77, -5.513], [-7.97, 4.603, -4.879], [-0.003, 1.842, -4.881], [-4.781, 4.603, -4.879], [-6.375, 1.84, -4.869], [-1.596, 4.602, -4.869], [-3.188, 1.841, -4.881], [-7.971, 4.602, -2.917], [0.0, 1.841, -2.917], [-4.783, 4.602, -2.917], [-6.377, 1.841, -2.917], [-1.594, 4.602, -2.917], [-3.188, 1.841, -2.917], [-6.377, 0.0, -2.277], [-7.971, 2.761, -2.277], [-3.188, 0.0, -2.277], [-4.783, 2.761, -2.277], [0.0, 0.0, -2.277], [-1.594, 2.761, -2.277], [-6.377, 0.0, -0.32], [-7.971, 2.761, -0.32], [-3.188, 0.0, -0.32], [-4.783, 2.761, -0.32], [0.0, 0.0, -0.32], [-1.594, 2.761, -0.32], [-7.971, 4.602, 0.32], [0.0, 1.841, 0.32], [-4.783, 4.602, 0.32], [-6.377, 1.841, 0.32], [-1.594, 4.602, 0.32], [-3.188, 1.841, 0.32], [-7.971, 4.602, 2.277], [0.0, 1.841, 2.277], [-4.783, 4.602, 2.277], [-6.377, 1.841, 2.277], [-1.594, 4.602, 2.277], [-3.188, 1.841, 2.277], [-6.377, 0.0, 2.917], [-7.971, 2.761, 2.917], [-3.188, 0.0, 2.917], [-4.783, 2.761, 2.917], [0.0, 0.0, 2.917], [-1.594, 2.761, 2.917], [-6.376, 0.001, 4.867], [-7.974, 2.765, 4.873], [-3.194, 0.003, 4.869], [-4.785, 2.761, 4.868], [-0.006, 0.007, 4.891], [-1.601, 2.767, 4.875], [-7.957, 4.604, 5.494], [-0.006, 1.866, 5.503], [-4.784, 4.6, 5.52], [-6.375, 1.841, 5.516], [-1.619, 4.603, 5.503], [-3.196, 1.841, 5.524], [-6.391, 1.843, 7.45], [-3.186, 1.844, 7.461], [-4.786, 4.601, 7.457], [-7.974, 4.609, 7.471], [-1.611, 4.609, 7.486], [-0.012, 1.862, 7.489], [-0.008, 0.009, 7.865], [-4.791, 2.754, 8.119], [-6.362, 0.012, 8.138], [-3.221, 0.018, 8.159], [-7.957, 2.765, 8.143], [-1.625, 2.767, 8.17], [-4.799, 2.708, 10.033], [-7.967, 2.795, 10.045], [-6.366, 5.514, 10.051], [-1.617, 2.804, 10.082], [-3.226, 5.531, 10.081], [-4.8, 4.516, 10.775], [-6.398, 1.82, 10.819], [-3.203, 1.846, 10.855], [-9.56, 2.07, 10.876], [-7.833, 4.554, 10.904], [-1.748, 4.583, 10.936], [-9.563, 0.069, 10.924], [-4.728, 3.148, 13.02], [-9.492, 0.189, 13.038], [-7.067, 1.59, 13.219], [-2.45, 1.608, 13.271], [-9.56, 2.903, 13.233], [-7.175, 4.386, 13.288], [-2.326, 4.415, 13.337], [-4.756, 0.276, 13.498], [-0.741, 4.39, 15.541], [-7.957, 0.284, 15.576], [-0.809, 1.588, 15.562], [-5.551, 1.654, 15.607], [-3.16, 2.998, 15.55], [-5.57, 4.382, 15.596], [-7.964, 2.999, 15.573], [-3.155, 0.212, 15.647], [-3.975, 1.614, 17.906], [-8.765, 1.625, 17.874], [-3.97, 4.382, 17.908], [-8.762, 4.392, 17.861], [-6.423, 3.012, 17.939], [-1.625, 3.006, 17.885], [-6.393, 0.25, 17.908], [-1.593, 0.241, 17.948], [-3.158, 3.008, 20.182], [-7.945, 3.007, 20.2], [-3.131, 0.247, 20.215], [-7.918, 0.247, 20.189], [-5.564, 1.636, 20.23], [-0.782, 1.639, 20.223], [-5.563, 4.383, 20.232], [-0.779, 4.381, 20.225], [-6.389, 3.01, 22.502], [-1.61, 3.009, 22.51], [-6.414, 0.25, 22.483], [-1.63, 0.248, 22.502], [-4.004, 4.387, 22.558], [-8.791, 4.386, 22.55], [-4.004, 1.636, 22.561], [-8.791, 1.634, 22.554], [-7.182, 1.627, 24.812], [-2.401, 1.629, 24.827], [-7.181, 4.405, 24.802], [-2.394, 4.398, 24.822], [-4.787, 0.245, 24.872], [-0.021, 0.249, 24.872], [-4.78, 3.017, 24.871], [0.012, 3.014, 24.877], [-5.618, 1.615, 27.124], [-0.836, 1.627, 27.145], [-5.632, 4.403, 27.156], [-0.849, 4.4, 27.173], [-8.044, 3.025, 27.142], [-3.285, 3.017, 27.175], [-8.028, 0.244, 27.173], [-3.243, 0.243, 27.189]]}}, {"contact_face": "(100)", "contact_strains_percent": [2.6, -0.7], "area_angstrom2": 52.8, "formula": "Ga54N54Pt36Ta12", "electron_barrier_eV": 0.01, "hole_barrier_eV": 3.14, "interface_energy_J_per_m2": 2.12, "rough_electron_barrier_at_the_opposite_face_eV": 1.25, "k_mesh": [6, 4, 1], "largest_force_eV_per_angstrom": 0.092, "relaxation_settled": true, "thickest_mixed_layer_angstrom": 0.0, "contact_atoms": 48, "contact_atoms_over_3.6_angstrom_from_the_semiconductors": 32, "structure_from_the_learned_potential": {"lattice_angstrom": [[0.0, 5.523, 0.0], [-9.565, 0.0, 0.0], [-1.801, -0.131, 38.167]], "species": ["Pt", "Pt", "Ta", "Pt", "Pt", "Pt", "Pt", "Pt", "Pt", "Ta", "Pt", "Pt", "Pt", "Ta", "N", "N", "N", "N", "N", "N", "Ga", "Ga", "Ga", "Ga", "Ga", "Ga", "N", "N", "N", "N", "N", "N", "Ga", "Ga", "Ga", "Ga", "Ga", "Ga", "N", "N", "N", "N", "N", "N", "Ga", "Ga", "Ga", "Ga", "Ga", "Ga", "N", "N", "N", "N", "N", "N", "Ga", "Ga", "Ga", "Ga", "Ga", "Ga", "N", "N", "N", "N", "N", "N", "Ga", "Ga", "Ga", "Ga", "Ga", "Ga", "N", "N", "N", "N", "N", "N", "Ga", "Ga", "Ga", "Ga", "Ga", "Ga", "N", "N", "N", "N", "N", "N", "Ga", "Ga", "Ga", "Ga", "Ga", "Ga", "N", "N", "N", "Ga", "N", "Ga", "N", "N", "Ga", "Ga", "Ga", "Ga", "N", "N", "N", "N", "Ga", "Ga", "Ga", "Ga", "N", "Ga", "Ga", "N", "Pt", "Ta", "Pt", "Pt", "Ta", "Pt", "Pt", "Pt", "Pt", "Pt", "Ta", "Pt", "Pt", "Pt", "Ta", "Pt", "Pt", "Ta", "Pt", "Pt", "Ta", "Pt", "Pt", "Pt", "Pt", "Pt", "Pt", "Ta", "Pt", "Pt", "Ta", "Pt", "Pt", "Ta"], "cartesian_positions_angstrom": [[-3.975, 1.691, -15.477], [-3.924, 4.443, -15.406], [-1.527, 3.091, -15.15], [-1.504, 0.392, -15.082], [-8.622, 1.634, -14.752], [-8.58, 4.428, -14.741], [-5.992, 1.619, -13.562], [-5.981, 4.378, -13.549], [-3.775, 2.968, -12.929], [-3.433, 0.257, -12.92], [-1.066, 4.47, -12.906], [-1.226, 1.808, -12.746], [-8.131, 2.961, -12.49], [-8.076, 0.202, -12.293], [-3.292, 0.043, -10.871], [-6.57, 0.032, -10.78], [-9.428, 0.012, -10.68], [-1.523, 2.666, -10.675], [-4.718, 2.787, -10.742], [-7.94, 2.772, -10.435], [-1.599, 4.585, -10.219], [-4.881, 4.612, -10.202], [-3.179, 1.869, -10.092], [-6.297, 1.859, -10.103], [-9.532, 1.831, -9.943], [-7.962, 4.553, -9.804], [-1.601, 4.606, -8.215], [-4.804, 4.62, -8.199], [-3.181, 1.842, -8.132], [-6.346, 1.836, -8.113], [0.004, 1.829, -8.018], [-7.968, 4.603, -7.933], [-4.769, 2.784, -7.497], [-3.198, 5.52, -7.526], [-1.604, 2.776, -7.477], [-0.044, 5.512, -7.42], [-6.337, 0.02, -7.429], [-7.941, 2.722, -7.408], [-6.362, 0.005, -5.49], [-7.962, 2.749, -5.474], [-3.189, -0.003, -5.555], [-4.775, 2.77, -5.534], [-0.018, -0.007, -5.485], [-1.599, 2.771, -5.523], [-7.968, 4.603, -4.867], [-0.007, 1.843, -4.864], [-4.77, 4.601, -4.868], [-6.359, 1.846, -4.858], [-1.61, 4.601, -4.862], [-3.188, 1.838, -4.884], [-7.971, 4.602, -2.917], [0.0, 1.841, -2.917], [-4.783, 4.602, -2.917], [-6.377, 1.841, -2.917], [-1.594, 4.602, -2.917], [-3.188, 1.841, -2.917], [-6.377, 0.0, -2.277], [-7.971, 2.761, -2.277], [-3.188, 0.0, -2.277], [-4.783, 2.761, -2.277], [0.0, 0.0, -2.277], [-1.594, 2.761, -2.277], [-6.377, 0.0, -0.32], [-7.971, 2.761, -0.32], [-3.188, 0.0, -0.32], [-4.783, 2.761, -0.32], [0.0, 0.0, -0.32], [-1.594, 2.761, -0.32], [-7.971, 4.602, 0.32], [0.0, 1.841, 0.32], [-4.783, 4.602, 0.32], [-6.377, 1.841, 0.32], [-1.594, 4.602, 0.32], [-3.188, 1.841, 0.32], [-7.971, 4.602, 2.277], [0.0, 1.841, 2.277], [-4.783, 4.602, 2.277], [-6.377, 1.841, 2.277], [-1.594, 4.602, 2.277], [-3.188, 1.841, 2.277], [-6.377, 0.0, 2.917], [-7.971, 2.761, 2.917], [-3.188, 0.0, 2.917], [-4.783, 2.761, 2.917], [0.0, 0.0, 2.917], [-1.594, 2.761, 2.917], [-6.373, -0.006, 4.87], [-7.981, 2.755, 4.872], [-3.18, 0.002, 4.886], [-4.773, 2.763, 4.922], [-0.014, -0.004, 4.891], [-1.599, 2.766, 4.88], [-7.973, 4.599, 5.484], [-0.015, 1.845, 5.507], [-4.773, 4.634, 5.489], [-6.399, 1.828, 5.459], [-1.604, 4.591, 5.54], [-3.154, 1.827, 5.504], [-7.948, 4.599, 7.423], [-9.594, 1.857, 7.464], [-6.378, 1.823, 7.447], [-4.785, 2.761, 7.748], [-4.768, 4.62, 7.5], [-1.588, 2.766, 8.216], [-1.636, 4.589, 7.516], [-3.173, 1.828, 7.537], [-9.558, 5.513, 8.019], [-7.981, 2.763, 8.059], [-6.385, 5.514, 8.121], [-3.195, 0.005, 8.236], [-9.527, 5.468, 9.914], [-7.948, 2.729, 9.969], [-6.36, 5.523, 10.037], [-3.222, 0.039, 10.199], [-7.972, 4.558, 10.688], [-9.465, 1.696, 10.706], [-1.554, 4.667, 10.752], [-6.526, 1.751, 10.879], [-1.594, 2.752, 10.252], [-4.837, 4.787, 11.007], [-3.082, 1.785, 11.18], [-4.856, 2.802, 11.22], [-0.664, 0.179, 12.844], [-0.63, 2.973, 13.096], [-7.728, 1.546, 13.059], [-7.733, 4.267, 13.11], [-5.251, 2.911, 13.254], [-5.249, 0.118, 13.375], [-2.861, 1.62, 13.695], [-2.818, 4.368, 13.85], [-0.062, 1.54, 15.215], [-0.071, 4.326, 15.243], [-7.166, 0.174, 15.523], [-7.185, 2.924, 15.484], [-4.739, 1.538, 15.776], [-4.733, 4.297, 15.825], [-2.278, 0.163, 16.327], [-2.28, 2.903, 16.262], [-9.183, 0.177, 17.538], [-9.178, 2.933, 17.544], [-6.684, 4.311, 17.877], [-6.678, 1.546, 17.885], [-4.238, 2.934, 18.221], [-4.242, 0.176, 18.242], [-1.801, 1.551, 18.673], [-1.807, 4.31, 18.661], [-8.693, 1.551, 19.898], [-8.697, 4.302, 19.896], [-6.252, 2.949, 20.286], [-6.255, 0.171, 20.337], [-3.813, 1.559, 20.648], [-3.807, 4.332, 20.67], [-1.3, 0.171, 21.034], [-1.319, 2.936, 21.092], [-8.241, 0.148, 22.24], [-8.263, 2.912, 22.264]]}, "structure_relaxed_in_r2scan": {"lattice_angstrom": [[0.0, 5.523, 0.0], [-9.565, 0.0, 0.0], [-1.795, -0.167, 38.115]], "species": ["Pt", "Pt", "Ta", "Pt", "Pt", "Pt", "Pt", "Pt", "Pt", "Ta", "Pt", "Pt", "Pt", "Ta", "N", "N", "N", "N", "N", "N", "Ga", "Ga", "Ga", "Ga", "Ga", "Ga", "N", "N", "N", "N", "N", "N", "Ga", "Ga", "Ga", "Ga", "Ga", "Ga", "N", "N", "N", "N", "N", "N", "Ga", "Ga", "Ga", "Ga", "Ga", "Ga", "N", "N", "N", "N", "N", "N", "Ga", "Ga", "Ga", "Ga", "Ga", "Ga", "N", "N", "N", "N", "N", "N", "Ga", "Ga", "Ga", "Ga", "Ga", "Ga", "N", "N", "N", "N", "N", "N", "Ga", "Ga", "Ga", "Ga", "Ga", "Ga", "N", "N", "N", "N", "N", "N", "Ga", "Ga", "Ga", "Ga", "Ga", "Ga", "N", "N", "N", "Ga", "N", "Ga", "N", "N", "Ga", "Ga", "Ga", "Ga", "N", "N", "N", "N", "Ga", "Ga", "Ga", "Ga", "N", "Ga", "Ga", "N", "Pt", "Ta", "Pt", "Pt", "Ta", "Pt", "Pt", "Pt", "Pt", "Pt", "Ta", "Pt", "Pt", "Pt", "Ta", "Pt", "Pt", "Ta", "Pt", "Pt", "Ta", "Pt", "Pt", "Pt", "Pt", "Pt", "Pt", "Ta", "Pt", "Pt", "Ta", "Pt", "Pt", "Ta"], "cartesian_positions_angstrom": [[-3.968, 1.754, -15.444], [-3.908, 4.49, -15.388], [-1.57, 3.135, -15.117], [-1.508, 0.46, -15.081], [-8.627, 1.672, -14.762], [-8.571, 4.5, -14.759], [-6.038, 1.66, -13.539], [-5.991, 4.426, -13.518], [-3.827, 2.985, -12.895], [-3.396, 0.267, -12.907], [-1.024, 4.542, -12.914], [-1.242, 1.863, -12.758], [-8.17, 3.033, -12.527], [-8.059, 0.241, -12.318], [-3.288, 0.043, -10.86], [-6.566, 0.028, -10.742], [-9.426, -0.001, -10.652], [-1.534, 2.649, -10.667], [-4.716, 2.792, -10.736], [-7.961, 2.762, -10.469], [-1.587, 4.568, -10.23], [-4.886, 4.619, -10.198], [-3.182, 1.867, -10.082], [-6.309, 1.865, -10.11], [-9.544, 1.819, -9.948], [-7.968, 4.54, -9.817], [-1.602, 4.602, -8.205], [-4.803, 4.619, -8.184], [-3.185, 1.838, -8.116], [-6.353, 1.84, -8.109], [0.005, 1.827, -8.012], [-7.968, 4.597, -7.934], [-4.773, 2.78, -7.499], [-3.196, 5.514, -7.524], [-1.604, 2.772, -7.483], [-0.042, 5.507, -7.429], [-6.343, 0.019, -7.438], [-7.945, 2.722, -7.412], [-6.364, 0.004, -5.488], [-7.963, 2.748, -5.471], [-3.189, -0.004, -5.544], [-4.777, 2.77, -5.528], [-0.016, -0.01, -5.483], [-1.599, 2.769, -5.518], [-7.969, 4.602, -4.875], [-0.008, 1.84, -4.872], [-4.772, 4.602, -4.875], [-6.36, 1.844, -4.865], [-1.609, 4.599, -4.868], [-3.189, 1.838, -4.891], [-7.971, 4.602, -2.917], [0.0, 1.841, -2.917], [-4.783, 4.602, -2.917], [-6.377, 1.841, -2.917], [-1.594, 4.602, -2.917], [-3.188, 1.841, -2.917], [-6.377, 0.0, -2.277], [-7.971, 2.761, -2.277], [-3.188, 0.0, -2.277], [-4.783, 2.761, -2.277], [0.0, 0.0, -2.277], [-1.594, 2.761, -2.277], [-6.377, 0.0, -0.32], [-7.971, 2.761, -0.32], [-3.188, 0.0, -0.32], [-4.783, 2.761, -0.32], [0.0, 0.0, -0.32], [-1.594, 2.761, -0.32], [-7.971, 4.602, 0.32], [0.0, 1.841, 0.32], [-4.783, 4.602, 0.32], [-6.377, 1.841, 0.32], [-1.594, 4.602, 0.32], [-3.188, 1.841, 0.32], [-7.971, 4.602, 2.277], [0.0, 1.841, 2.277], [-4.783, 4.602, 2.277], [-6.377, 1.841, 2.277], [-1.594, 4.602, 2.277], [-3.188, 1.841, 2.277], [-6.377, 0.0, 2.917], [-7.971, 2.761, 2.917], [-3.188, 0.0, 2.917], [-4.783, 2.761, 2.917], [0.0, 0.0, 2.917], [-1.594, 2.761, 2.917], [-6.372, -0.006, 4.866], [-7.98, 2.753, 4.865], [-3.186, 0.003, 4.882], [-4.775, 2.762, 4.907], [-0.015, -0.007, 4.88], [-1.604, 2.764, 4.874], [-7.973, 4.598, 5.491], [-0.018, 1.842, 5.51], [-4.776, 4.627, 5.504], [-6.397, 1.829, 5.474], [-1.608, 4.592, 5.545], [-3.162, 1.828, 5.518], [-7.951, 4.596, 7.416], [-9.598, 1.852, 7.447], [-6.381, 1.821, 7.446], [-4.789, 2.757, 7.802], [-4.772, 4.615, 7.499], [-1.588, 2.764, 8.221], [-1.636, 4.589, 7.499], [-3.179, 1.826, 7.527], [-9.561, 5.511, 8.039], [-7.991, 2.759, 8.076], [-6.392, 5.508, 8.143], [-3.191, -0.001, 8.252], [-9.524, 5.458, 9.916], [-7.968, 2.723, 9.968], [-6.366, 5.518, 10.049], [-3.213, 0.025, 10.199], [-7.976, 4.542, 10.717], [-9.482, 1.69, 10.733], [-1.548, 4.636, 10.782], [-6.55, 1.749, 10.894], [-1.603, 2.741, 10.199], [-4.834, 4.79, 11.02], [-3.066, 1.784, 11.188], [-4.856, 2.793, 11.181], [-0.67, 0.219, 12.821], [-0.59, 2.974, 13.156], [-7.67, 1.561, 13.102], [-7.742, 4.297, 13.135], [-5.286, 2.903, 13.234], [-5.168, 0.078, 13.395], [-2.859, 1.634, 13.695], [-2.753, 4.414, 13.918], [-0.044, 1.542, 15.229], [-0.059, 4.356, 15.26], [-7.114, 0.177, 15.527], [-7.186, 2.952, 15.503], [-4.732, 1.546, 15.768], [-4.723, 4.296, 15.841], [-2.241, 0.178, 16.312], [-2.289, 2.906, 16.264], [-9.157, 0.197, 17.552], [-9.201, 2.944, 17.53], [-6.687, 4.315, 17.892], [-6.667, 1.565, 17.885], [-4.25, 2.94, 18.202], [-4.236, 0.182, 18.228], [-1.808, 1.566, 18.648], [-1.819, 4.324, 18.634], [-8.689, 1.572, 19.904], [-8.693, 4.317, 19.898], [-6.255, 2.951, 20.275], [-6.245, 0.182, 20.327], [-3.821, 1.566, 20.612], [-3.818, 4.352, 20.645], [-1.289, 0.178, 20.994], [-1.336, 2.951, 21.059], [-8.205, 0.159, 22.239], [-8.284, 2.93, 22.253]]}}, {"contact_face": "(10-1)", "contact_strains_percent": [-0.7, -1.4], "area_angstrom2": 52.8, "formula": "Ga51N48Pt38Ta12", "electron_barrier_eV": 0.0, "hole_barrier_eV": 3.15, "interface_energy_J_per_m2": 1.9, "rough_electron_barrier_at_the_opposite_face_eV": 2.77, "k_mesh": [6, 4, 1], "largest_force_eV_per_angstrom": 0.052, "relaxation_settled": true, "thickest_mixed_layer_angstrom": 0.0, "contact_atoms": 50, "contact_atoms_over_3.6_angstrom_from_the_semiconductors": 33, "structure_from_the_learned_potential": {"lattice_angstrom": [[0.0, 5.523, 0.0], [-9.565, 0.0, 0.0], [-3.673, 0.615, 37.262]], "species": ["Ta", "Pt", "Pt", "Ta", "Pt", "Ta", "Pt", "Pt", "Pt", "Pt", "Pt", "Pt", "Ga", "Ga", "Ga", "N", "N", "N", "N", "N", "N", "Ga", "Ga", "Ga", "Ga", "Ga", "Ga", "N", "N", "N", "N", "N", "N", "Ga", "Ga", "Ga", "Ga", "Ga", "Ga", "N", "N", "N", "N", "N", "N", "Ga", "Ga", "Ga", "Ga", "Ga", "Ga", "N", "N", "N", "N", "N", "N", "Ga", "Ga", "Ga", "Ga", "Ga", "Ga", "N", "N", "N", "N", "N", "N", "Ga", "Ga", "Ga", "Ga", "Ga", "Ga", "N", "N", "N", "N", "N", "N", "Ga", "Ga", "Ga", "Ga", "Ga", "Ga", "N", "N", "N", "N", "N", "N", "Ga", "Ga", "Ga", "Ga", "Ga", "Ga", "N", "N", "N", "N", "N", "Ga", "Ga", "Ga", "Ga", "Ga", "Ga", "N", "Pt", "Pt", "Ta", "Pt", "Pt", "Pt", "Pt", "Ta", "Pt", "Ta", "Pt", "Pt", "Pt", "Ta", "Pt", "Pt", "Pt", "Pt", "Pt", "Pt", "Ta", "Pt", "Ta", "Pt", "Pt", "Ta", "Pt", "Ta", "Pt", "Pt", "Pt", "Pt", "Pt", "Pt", "Pt", "Pt", "Ta", "Pt"], "cartesian_positions_angstrom": [[-0.541, 4.573, -13.798], [-0.571, 1.81, -13.813], [-3.25, 4.573, -13.041], [-3.3, 1.807, -12.95], [-5.957, 1.805, -12.304], [-5.912, 4.57, -12.268], [-8.272, 0.417, -12.117], [-8.269, 3.202, -12.115], [-1.393, 3.185, -11.577], [-1.392, 0.437, -11.571], [-4.129, 3.196, -10.733], [-4.138, 0.412, -10.721], [-9.41, 1.821, -10.115], [-6.09, 1.818, -9.875], [-2.186, 4.565, -9.727], [-9.532, 1.833, -8.203], [-6.381, 1.838, -8.055], [-1.637, 4.6, -7.963], [-7.979, 4.598, -8.089], [-4.762, 4.618, -8.063], [-3.181, 1.835, -8.048], [-9.518, 5.495, -7.516], [-7.975, 2.819, -7.493], [-6.403, 5.453, -7.509], [-1.599, 2.707, -7.475], [-4.72, 2.798, -7.473], [-3.258, 0.058, -7.379], [-6.376, 0.002, -5.513], [-7.975, 2.747, -5.519], [-3.193, 0.003, -5.441], [-4.785, 2.766, -5.495], [-0.005, 0.009, -5.528], [-1.572, 2.754, -5.508], [-7.972, 4.602, -4.9], [0.01, 1.831, -4.874], [-4.798, 4.604, -4.871], [-6.376, 1.834, -4.889], [-1.584, 4.603, -4.885], [-3.185, 1.854, -4.872], [-7.971, 4.602, -2.917], [0.0, 1.841, -2.917], [-4.783, 4.602, -2.917], [-6.377, 1.841, -2.917], [-1.594, 4.602, -2.917], [-3.188, 1.841, -2.917], [-6.377, 0.0, -2.277], [-7.971, 2.761, -2.277], [-3.188, 0.0, -2.277], [-4.783, 2.761, -2.277], [0.0, 0.0, -2.277], [-1.594, 2.761, -2.277], [-6.377, 0.0, -0.32], [-7.971, 2.761, -0.32], [-3.188, 0.0, -0.32], [-4.783, 2.761, -0.32], [0.0, 0.0, -0.32], [-1.594, 2.761, -0.32], [-7.971, 4.602, 0.32], [0.0, 1.841, 0.32], [-4.783, 4.602, 0.32], [-6.377, 1.841, 0.32], [-1.594, 4.602, 0.32], [-3.188, 1.841, 0.32], [-7.971, 4.602, 2.277], [0.0, 1.841, 2.277], [-4.783, 4.602, 2.277], [-6.377, 1.841, 2.277], [-1.594, 4.602, 2.277], [-3.188, 1.841, 2.277], [-6.377, 0.0, 2.917], [-7.971, 2.761, 2.917], [-3.188, 0.0, 2.917], [-4.783, 2.761, 2.917], [0.0, 0.0, 2.917], [-1.594, 2.761, 2.917], [-6.381, -0.003, 4.883], [-7.971, 2.764, 4.918], [-3.19, -0.001, 4.883], [-4.781, 2.761, 4.88], [-0.004, -0.004, 4.88], [-1.596, 2.765, 4.885], [-7.977, 4.629, 5.498], [-0.021, 1.826, 5.476], [-4.783, 4.601, 5.503], [-6.353, 1.829, 5.483], [-1.597, 4.606, 5.516], [-3.189, 1.841, 5.507], [-4.807, 4.605, 7.455], [-3.186, 1.853, 7.464], [-1.583, 4.615, 7.477], [0.006, 1.813, 7.476], [-6.372, 1.82, 7.489], [-7.989, 4.615, 7.518], [-7.97, 2.755, 7.789], [-3.208, 5.521, 8.072], [-1.579, 2.769, 8.081], [-4.779, 2.779, 8.103], [-6.37, 5.504, 8.163], [-0.022, 0.002, 8.197], [-1.533, 2.768, 10.005], [-3.232, 5.525, 10.004], [-4.796, 2.778, 10.038], [-6.39, 5.493, 10.092], [-0.039, 0.015, 10.168], [-3.164, 1.887, 10.598], [-1.661, 4.588, 10.722], [-4.768, 4.591, 10.858], [-6.192, 1.741, 10.884], [-7.98, 4.776, 10.962], [-0.205, 1.784, 11.047], [-7.967, 2.722, 11.03], [-2.836, 3.758, 12.812], [-2.913, 1.006, 12.876], [-7.806, 2.719, 13.034], [-5.532, 3.921, 13.296], [-5.607, 1.12, 13.28], [-8.167, 5.38, 13.367], [-0.677, 2.24, 13.641], [-1.084, 5.087, 14.234], [-3.837, 5.192, 15.007], [-3.816, 2.414, 15.005], [-8.84, 3.75, 15.643], [-6.411, 2.451, 15.561], [-8.827, 1.052, 15.758], [-6.476, 5.195, 15.689], [-1.9, 3.775, 16.469], [-1.904, 1.05, 16.441], [-4.568, 1.054, 17.283], [-4.564, 3.8, 17.287], [-7.219, 3.802, 17.994], [-7.216, 1.035, 18.022], [-0.052, 2.426, 18.072], [-0.054, 5.175, 18.094], [-2.68, 5.186, 18.795], [-2.689, 2.418, 18.832], [-5.386, 5.185, 19.577], [-5.39, 2.429, 19.618], [-8.013, 2.426, 20.302], [-8.017, 5.185, 20.353], [-0.858, 3.799, 20.395], [-0.854, 1.049, 20.392], [-3.508, 3.813, 21.13], [-3.507, 1.035, 21.131], [-6.142, 1.045, 21.926], [-6.143, 3.803, 21.93], [-8.795, 3.811, 22.704], [-8.797, 1.03, 22.702], [-1.652, 2.422, 22.735], [-1.644, 5.183, 22.807]]}, "structure_relaxed_in_r2scan": {"lattice_angstrom": [[0.0, 5.523, 0.0], [-9.565, 0.0, 0.0], [-3.683, 0.61, 37.189]], "species": ["Ta", "Pt", "Pt", "Ta", "Pt", "Ta", "Pt", "Pt", "Pt", "Pt", "Pt", "Pt", "Ga", "Ga", "Ga", "N", "N", "N", "N", "N", "N", "Ga", "Ga", "Ga", "Ga", "Ga", "Ga", "N", "N", "N", "N", "N", "N", "Ga", "Ga", "Ga", "Ga", "Ga", "Ga", "N", "N", "N", "N", "N", "N", "Ga", "Ga", "Ga", "Ga", "Ga", "Ga", "N", "N", "N", "N", "N", "N", "Ga", "Ga", "Ga", "Ga", "Ga", "Ga", "N", "N", "N", "N", "N", "N", "Ga", "Ga", "Ga", "Ga", "Ga", "Ga", "N", "N", "N", "N", "N", "N", "Ga", "Ga", "Ga", "Ga", "Ga", "Ga", "N", "N", "N", "N", "N", "N", "Ga", "Ga", "Ga", "Ga", "Ga", "Ga", "N", "N", "N", "N", "N", "Ga", "Ga", "Ga", "Ga", "Ga", "Ga", "N", "Pt", "Pt", "Ta", "Pt", "Pt", "Pt", "Pt", "Ta", "Pt", "Ta", "Pt", "Pt", "Pt", "Ta", "Pt", "Pt", "Pt", "Pt", "Pt", "Pt", "Ta", "Pt", "Ta", "Pt", "Pt", "Ta", "Pt", "Ta", "Pt", "Pt", "Pt", "Pt", "Pt", "Pt", "Pt", "Pt", "Ta", "Pt"], "cartesian_positions_angstrom": [[-0.511, 4.587, -13.748], [-0.537, 1.828, -13.793], [-3.257, 4.588, -13.004], [-3.301, 1.821, -12.897], [-5.93, 1.82, -12.275], [-5.914, 4.585, -12.211], [-8.26, 0.44, -12.085], [-8.256, 3.21, -12.08], [-1.391, 3.195, -11.585], [-1.39, 0.455, -11.582], [-4.117, 3.22, -10.693], [-4.124, 0.424, -10.677], [-9.434, 1.832, -10.11], [-6.127, 1.854, -9.884], [-2.118, 4.582, -9.735], [-9.539, 1.833, -8.191], [-6.391, 1.843, -8.066], [-1.63, 4.599, -7.957], [-7.974, 4.594, -8.089], [-4.76, 4.615, -8.103], [-3.196, 1.836, -8.029], [-9.508, 5.496, -7.511], [-7.987, 2.82, -7.487], [-6.405, 5.452, -7.524], [-1.602, 2.705, -7.474], [-4.737, 2.795, -7.47], [-3.253, 0.046, -7.386], [-6.372, -0.0, -5.52], [-7.977, 2.748, -5.512], [-3.197, -0.001, -5.445], [-4.79, 2.767, -5.496], [-0.005, 0.007, -5.521], [-1.578, 2.75, -5.505], [-7.972, 4.602, -4.904], [0.007, 1.831, -4.875], [-4.799, 4.604, -4.869], [-6.381, 1.833, -4.89], [-1.585, 4.601, -4.888], [-3.189, 1.851, -4.875], [-7.971, 4.602, -2.917], [0.0, 1.841, -2.917], [-4.783, 4.602, -2.917], [-6.377, 1.841, -2.917], [-1.594, 4.602, -2.917], [-3.188, 1.841, -2.917], [-6.377, 0.0, -2.277], [-7.971, 2.761, -2.277], [-3.188, 0.0, -2.277], [-4.783, 2.761, -2.277], [0.0, 0.0, -2.277], [-1.594, 2.761, -2.277], [-6.377, 0.0, -0.32], [-7.971, 2.761, -0.32], [-3.188, 0.0, -0.32], [-4.783, 2.761, -0.32], [0.0, 0.0, -0.32], [-1.594, 2.761, -0.32], [-7.971, 4.602, 0.32], [0.0, 1.841, 0.32], [-4.783, 4.602, 0.32], [-6.377, 1.841, 0.32], [-1.594, 4.602, 0.32], [-3.188, 1.841, 0.32], [-7.971, 4.602, 2.277], [0.0, 1.841, 2.277], [-4.783, 4.602, 2.277], [-6.377, 1.841, 2.277], [-1.594, 4.602, 2.277], [-3.188, 1.841, 2.277], [-6.377, 0.0, 2.917], [-7.971, 2.761, 2.917], [-3.188, 0.0, 2.917], [-4.783, 2.761, 2.917], [0.0, 0.0, 2.917], [-1.594, 2.761, 2.917], [-6.389, -0.006, 4.883], [-7.976, 2.762, 4.912], [-3.194, -0.005, 4.882], [-4.786, 2.756, 4.88], [-0.008, -0.006, 4.882], [-1.598, 2.761, 4.886], [-7.984, 4.621, 5.509], [-0.022, 1.825, 5.49], [-4.79, 4.598, 5.506], [-6.364, 1.827, 5.491], [-1.602, 4.602, 5.522], [-3.192, 1.836, 5.511], [-4.817, 4.597, 7.448], [-3.193, 1.842, 7.461], [-1.596, 4.608, 7.477], [-0.002, 1.811, 7.483], [-6.382, 1.815, 7.486], [-8.001, 4.607, 7.519], [-7.977, 2.748, 7.834], [-3.222, 5.511, 8.092], [-1.592, 2.764, 8.101], [-4.785, 2.77, 8.109], [-6.379, 5.496, 8.174], [-0.036, -0.006, 8.213], [-1.549, 2.762, 10.017], [-3.262, 5.506, 10.014], [-4.8, 2.758, 10.027], [-6.41, 5.48, 10.093], [-0.057, 0.012, 10.173], [-3.182, 1.868, 10.625], [-1.686, 4.593, 10.761], [-4.803, 4.562, 10.876], [-6.18, 1.719, 10.907], [-7.999, 4.765, 10.985], [-0.198, 1.791, 11.039], [-7.966, 2.717, 11.002], [-2.788, 3.754, 12.853], [-2.884, 1.035, 12.899], [-7.77, 2.678, 13.046], [-5.521, 3.938, 13.274], [-5.59, 1.124, 13.301], [-8.096, 5.378, 13.388], [-0.642, 2.249, 13.627], [-1.033, 5.125, 14.226], [-3.824, 5.194, 15.004], [-3.804, 2.423, 14.996], [-8.811, 3.784, 15.641], [-6.394, 2.482, 15.557], [-8.794, 1.103, 15.748], [-6.444, 5.218, 15.687], [-1.885, 3.787, 16.435], [-1.887, 1.07, 16.414], [-4.554, 1.065, 17.283], [-4.545, 3.821, 17.29], [-7.212, 3.818, 17.991], [-7.203, 1.043, 18.016], [-0.03, 2.434, 18.056], [-0.046, 5.19, 18.082], [-2.65, 5.196, 18.763], [-2.666, 2.428, 18.798], [-5.372, 5.196, 19.559], [-5.39, 2.434, 19.613], [-7.996, 2.44, 20.287], [-8.006, 5.195, 20.315], [-0.838, 3.807, 20.362], [-0.834, 1.069, 20.36], [-3.492, 3.818, 21.086], [-3.49, 1.053, 21.091], [-6.129, 1.047, 21.899], [-6.13, 3.824, 21.902], [-8.8, 3.832, 22.679], [-8.8, 1.037, 22.675], [-1.635, 2.435, 22.72], [-1.643, 5.196, 22.771]]}}], "notes_on_the_results": {"notes": ["at electron barriers under 0.29 eV the Fermi level is inside r²SCAN's own conduction band, whose electrons may hold the barrier up", "the search could add or remove atoms at the chemical potentials given, as if from a reservoir, and the interface energy includes what that gained; had the two crystals been their only source, with pure elements left over, the same cells would give 2.14 J/m², or less if those elements reacted in turn"]}, "run_times": ["structure search with the learned potential PET-MAD, 3 runs (149 to 179 atoms): 669 to 1,213 s each on 16 vCPUs (AMD EPYC).", "r²SCAN relaxation in our DFT code, 3 runs (149 to 179 atoms): 296 to 371 s each on 16 vCPUs (AMD EPYC).", "r²SCAN single point in our DFT code (179 atoms): 546 s on 60 vCPUs (AMD EPYC).", "r²SCAN single point in our DFT code, 2 runs (149 to 156 atoms): 321 to 380 s each on 16 vCPUs (AMD EPYC)."]}